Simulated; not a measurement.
{"formula": "NaGdTiO4", "space_group": "P4/nmm", "property": "infrared spectrum", "method": {"name": "r²SCAN, from the harmonic vibrations at Γ and the Born charges, with those charges from Berry phases, and with the electronic permittivity in HSE06", "program": "dft", "known_error": "In our tests of r²SCAN on 200 measured infrared and Raman lines of 41 crystals, half of the frequencies were within 1.6% and nine in ten within 7%, soft ones worst, but no intensity was compared with a measurement; none of those tests was on a magnet."}, "notes": ["By symmetry, the optical modes are 6A1g + B1g + 7Eg, seen in Raman spectra alone; 5A2u + 6Eu, seen in infrared spectra alone; and B2u, seen in neither.", "Only a few kinds of bond are examined in naming a mode's motion, so it may also stretch others.", "The lines are at their harmonic, transverse frequencies. Stability away from Γ wasn't calculated. Intensities are areas, averaged over directions and for a mole of the formula as it's written. A relative one has the largest as 100, and is null where symmetry forbids the line. Brackets give the direction of the field that is absorbed. Only the main shares of the kinetic energy are given.", "The remaining notes are on the crystal's structure and ground state.", "A real form can lie above another if it is made at high pressure or temperature. DFT can also misrank two forms, as r²SCAN puts rutile above anatase, and hcp Co above bcc.", "The gap in r²SCAN is typically 20 to 30% too narrow, by our tests.", "r²SCAN can choose the wrong magnetic order, or give one to a crystal that really has none."], "caution": "Some of these results are doubtful; see the notes after them.", "values": {"infrared_active_lines": 11, "strongest_line_cm-1": 326, "its_intensity_km_per_mol": 2385, "total_intensity_km_per_mol": 7276, "highest_polar_longitudinal_frequency_cm-1": 912, "lines": [{"frequency_cm-1": 51, "symmetry": "Eg", "relative_intensity": null, "raman_active": true, "kinetic_energy": "Gd 83%"}, {"frequency_cm-1": 76, "symmetry": "Eu (⊥ c)", "relative_intensity": 3, "raman_active": false, "kinetic_energy": "Na 46%, Gd 30%, O 20%"}, {"frequency_cm-1": 103, "symmetry": "Eu (⊥ c)", "relative_intensity": 40, "raman_active": false, "kinetic_energy": "O 48%, Na 44%"}, {"frequency_cm-1": 118, "symmetry": "Eg", "relative_intensity": null, "raman_active": true, "kinetic_energy": "Na 82%"}, {"frequency_cm-1": 140, "symmetry": "Eg", "relative_intensity": null, "raman_active": true, "kinetic_energy": "O 47%, Ti 31%, Na 15%"}, {"frequency_cm-1": 148, "symmetry": "A1g", "relative_intensity": null, "raman_active": true, "kinetic_energy": "Gd 36%, Ti 35%, O 28%"}, {"frequency_cm-1": 150, "symmetry": "A2u (∥ c)", "relative_intensity": 2, "raman_active": false, "kinetic_energy": "Na 54%, Gd 23%"}, {"frequency_cm-1": 170, "symmetry": "Eu (⊥ c)", "relative_intensity": 5, "raman_active": false, "kinetic_energy": "O 75%, Ti 17%"}, {"frequency_cm-1": 220, "symmetry": "A1g", "relative_intensity": null, "raman_active": true, "kinetic_energy": "Na 75%, Gd 19%"}, {"frequency_cm-1": 224, "symmetry": "A2u (∥ c)", "relative_intensity": 10, "raman_active": false, "kinetic_energy": "Na 32%, O 28%, Ti 26%"}, {"frequency_cm-1": 235, "symmetry": "Eg", "relative_intensity": null, "raman_active": true, "kinetic_energy": "O 99%"}, {"frequency_cm-1": 239, "symmetry": "A1g", "relative_intensity": null, "raman_active": true, "kinetic_energy": "Gd 42%, Ti 24%, Na 24%"}, {"frequency_cm-1": 245, "symmetry": "Eu (⊥ c)", "relative_intensity": 0, "raman_active": false, "kinetic_energy": "O 73%, Ti 22%"}, {"frequency_cm-1": 280, "symmetry": "Eg", "relative_intensity": null, "raman_active": true, "kinetic_energy": "O 74%, Ti 20%"}, {"frequency_cm-1": 305, "symmetry": "B1g", "relative_intensity": null, "raman_active": true, "kinetic_energy": "O 100%"}, {"frequency_cm-1": 307, "symmetry": "B2u", "relative_intensity": null, "raman_active": false, "kinetic_energy": "O 100%"}, {"frequency_cm-1": 326, "symmetry": "Eu (⊥ c)", "relative_intensity": 100, "raman_active": false, "kinetic_energy": "O 68%, Ti 31%"}, {"frequency_cm-1": 329, "symmetry": "Eg", "relative_intensity": null, "raman_active": true, "kinetic_energy": "O 71%, Ti 26%"}, {"frequency_cm-1": 464, "symmetry": "A1g", "relative_intensity": null, "raman_active": true, "kinetic_energy": "O 99%"}, {"frequency_cm-1": 480, "symmetry": "A2u (∥ c)", "relative_intensity": 30, "raman_active": false, "kinetic_energy": "O 66%, Ti 22%"}, {"frequency_cm-1": 533, "symmetry": "A1g", "relative_intensity": null, "raman_active": true, "kinetic_energy": "O 88%"}, {"frequency_cm-1": 560, "symmetry": "A2u (∥ c)", "relative_intensity": 7, "raman_active": false, "kinetic_energy": "O 96%"}, {"frequency_cm-1": 650, "symmetry": "Eu (⊥ c)", "relative_intensity": 79, "raman_active": false, "kinetic_energy": "O 94%", "motion": "stretches Ti–O"}, {"frequency_cm-1": 650, "symmetry": "Eg", "relative_intensity": null, "raman_active": true, "kinetic_energy": "O 94%", "motion": "stretches Ti–O"}, {"frequency_cm-1": 823, "symmetry": "A2u (∥ c)", "relative_intensity": 30, "raman_active": false, "kinetic_energy": "O 78%, Ti 21%", "motion": "stretches Ti–O"}, {"frequency_cm-1": 899, "symmetry": "A1g", "relative_intensity": null, "raman_active": true, "kinetic_energy": "O 74%, Ti 26%", "motion": "stretches Ti–O"}]}, "structure": {"origin_choice": 2, "cell": {"a": 3.7, "c": 12.826}, "sites": [["Na", "2c", 0.25, 0.25, 0.0828], ["Gd", "2c", 0.25, 0.25, 0.3939], ["Ti", "2c", 0.25, 0.25, 0.7678], ["O", "2c", 0.25, 0.25, 0.5672], ["O", "2c", 0.25, 0.25, 0.9044], ["O", "4f", 0.75, 0.25, 0.2709]], "relaxed_in": "r²SCAN", "starting_structure": "a calculated one from the Materials Project"}, "ground_state": {"method": "r²SCAN", "program": "dft", "energy_above_hull_meV_per_atom": 21, "magnetic_order": "antiferromagnetic"}, "notes_on_the_results": {"notes": ["Those differ slightly, which adds to the error of any difference between the runs, and can by itself fail a check.", "The field's k-mesh was a little too coarse. So HSE06's response is corrected by half of the change that PBEsol shows from that mesh to a converged one, since HSE06's electronic permittivity changed by about that share in our tests. Uncorrected, the mean electronic permittivity is 3.88. In our tests HSE06's electronic permittivity was 5% below the measured one in MnO, and 7 to 25% below PBEsol+U's in four oxides.", "The Born charges, as means over directions and each element's atoms, are 1.22 for Na, 3.56 for Gd, 4.98 for Ti and −2.44 for O. A line's dipole needn't follow from the mean Born charges, since their principal values run from −4.54 to −1.20 for O.", "The remaining notes are on the crystal's structure and ground state.", "Another structure of this formula, one from the Materials Project in space group Pbcm, lies 7 meV per atom below the crystal."]}, "run_times": {"this_property": ["r²SCAN finite-difference Γ-point phonons with their ground state (14 atoms, 50 k-points, spin-polarised): 1.8 min on 16 vCPUs (AMD EPYC).", "r²SCAN single point with Berry-phase polarisation, 18 runs (14 atoms, 72 k-points, spin-polarised): 29 to 54 s each on 4 vCPUs (Intel Xeon), summing to 12 min.", "r²SCAN single point with Berry-phase polarisation (14 atoms, 72 k-points, spin-polarised): 10 s on 16 vCPUs (AMD EPYC).", "HSE06 single point (14 atoms, 16 k-points, spin-polarised): 25 s on 16 vCPUs (Intel Xeon).", "HSE06 DFPT permittivity and Born charges with their ground state (14 atoms, 16 k-points, spin-polarised): 5.3 min on 16 vCPUs (Intel Xeon).", "PBEsol single point, 2 runs (14 atoms, spin-polarised): 12 s (50 k-points) and 43 s (196 k-points) on 4 vCPUs.", "PBEsol single point with band energies, 2 runs (14 atoms, 196 k-points, spin-polarised): 27 s (bands at 12 k-points) and 46 s (bands at 45 k-points) on 4 vCPUs (Intel Xeon).", "PBEsol DFPT permittivity and Born charges with their ground state (14 atoms, 16 k-points, spin-polarised): 97 s on 4 vCPUs (Intel Xeon).", "PBEsol DFPT permittivity and Born charges with their ground state (14 atoms, 100 k-points, further k-points of its own for the field's response, spin-polarised): 18 s on 16 vCPUs (AMD EPYC).", "Together these used 3.2 vCPU-hours."]}}